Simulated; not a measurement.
{"title": "A matched pair for the selective deposition of Ru: RuO₄, with no inhibitor, on hydroxylated Si and on SiO₂", "precursor": "RuO₄ [ruthenium tetroxide]", "series": ["Selective deposition: RuO₄ [ruthenium tetroxide], with no inhibitor, on two surfaces. The first is each member in turn, and the second is amorphous SiO₂ with 4.1 OH per nm²", "Selective deposition: each precursor, with no inhibitor, on two surfaces. The first is Si(100)-(2×1), with one OH and one H on each dimer, and every OH on the same side of the row, and the second is amorphous SiO₂ with 4.1 OH per nm²"], "method": "Plane-wave PAW DFT, on periodic slabs. Learned potentials quenched any glass and proposed the poses and paths, and r²SCAN+rVV10 refined the lowest, so it gives the structures, bond lengths and charges. The other functionals' energies are single points on those structures, with hybrids only where the slab has a gap. A lower pose or path may exist, and only a few sorts of first reaction were searched.", "known_errors": "Such calculations failed our test of whether they predict a measured selectivity. A kinetic rule, which we fixed beforehand, turned their energies into a call of growth on one surface, on the other, or with no selectivity. It was right for 22 of 50 published cases (44%), where always saying “no selectivity” is right for 25. Of the 25 selective cases it got 6 and had 3 backwards, and it called 9 of the other 25 selective. Where all the functionals agreed it was right for 19 of 38. On 24 further cases it got 11, as does that same guess. This tests the slabs, the energies and that rule together, and says nothing of any one energy's accuracy. The simpler comparisons of rates that are given here weren't tested themselves, and neither they nor the methods' agreement should be read as a forecast of whether or where a film grows. Each surface is one small, ideal patch, which is taken to stay as it is. A rate is that of the most reactive site that was found, however scarce, so a face with few such sites can seem as reactive as one with many. Steps, grain boundaries, dirt, later reactions, the precursor's decomposition in the gas and the growth of nuclei are left out, so a ratio of first steps' rates isn't a film's selectivity. This method's transition states missed our check against measurements: r²SCAN+rVV10 put 18 of 19, mostly of small molecules on silicon and metals, lower against the gas than experiments do, and was off by 0.38 eV on average (76% of their mean size, or 3.7 decades in a rate at 250 °C), and rev-vdW-DF2 by 0.30 eV (59%). A second check judged r²SCAN+rVV10's mean errors by pass marks that we fixed beforehand. Its measurements are mostly of small molecules, and its desorptions mostly of weakly bound ones, near 200 K. The 55 free-energy barriers to desorption from metals were 22% off, mostly too high, which passes, but is no better than guessing one value for all (rev-vdW-DF2 was 30% off, mostly too low, and misses). Without Au and Ag r²SCAN+rVV10's error is 32%, which would miss. The 31 on bare oxides and graphite were 18% off, which passes (rev-vdW-DF2 was 29% off, and misses). The 20 prefactors of desorption were 1.5 decades off, mostly too high, which only just passes, but is no better than guessing one value for all. The 16 free-energy barriers to a first reaction on metals were 26% off, mostly too low, which misses (rev-vdW-DF2 was 26% off, mostly too low, and misses). The 14 free-energy barriers to a layer's decomposition on metals were 51% off, mostly too high, which misses, and is no better than guessing one value for all (rev-vdW-DF2 was 50% off, and misses). The worst was four times too high, in a perfect layer that left its fragments no free site, and 3 more layers gave no value. The 10 chances that a precursor reacts at a collision were 4.2 decades off, too high in 8, which misses, and is no better than guessing one value for all (rev-vdW-DF2 was 4.0 decades off, too high in 8, and misses). About half of those references are our estimates from the dose that saturates a face, whereas the calculation is for its best site. The 12 chances that H₂ or CH₄ reacts at a collision with a metal were 1.6 decades off, too high in 12, which passes (rev-vdW-DF2 was 1.0 decades off, too high in 10, and passes). The 43 full layers' densities were 27% off, which misses. On metals the outcome was right for 42 of 43 molecules that react on heating, and 18 of 27 that leave whole, which misses. Another 5 of its slowest cases hadn't ended. No rate was checked for a precursor of Mo, Ru or Hf, on a native oxide, or for any precursor on a layer. The SiO₂ slab isn't in its lowest form. The values here count from the slab as it was prepared, unless they say otherwise.", "definitions": "Energies are electronic ones, in eV, with no zero-point term. A binding energy, a top and a reaction energy count from the surface and the molecule apart, and are negative where they lie lower. A reaction's top is its highest saddle, or what stands in for one, and its products may lie higher still. Its barrier is that top above the whole molecule's bound state, as it's given. No barrier was searched between that state and the gas or a path's start, so the desorption barrier is taken as the binding's size. A reaction's values are those of the site where its path was followed, and its product may lie lower at another. A table of the fastest reaction's rates takes each method's own fastest at each temperature. A star marks what is bound to the surface, and ·H a molecule or ligand that has taken up a hydrogen.", "rates": {"about": "Rates are by transition-state theory, from each named method's energies on r²SCAN+rVV10's structures, with a value for each temperature. The spread is the range of the methods' logarithms. rev-vdW-DF2 and optB88-vdW are close kin, so their agreement shows little. Gases are ideal, with their translation, rigid rotation, symmetry number and spin. Calculated vibrations are r²SCAN+rVV10's harmonic ones, of the whole molecule and of the surface's light atoms that it engages. A small imaginary one counts as real, and any under 50 cm⁻¹ is raised to that. Estimated vibrations come from a rule of ours, which turns a gas's rigid motions into soft vibrations and is fitted to calculated ones, so their prefactors are only typical ones. On 919 calculated states, most of them outside that fit, it misses the free energy's thermal part by 12% on average (about 13-fold in a rate at 280 °C), and by far more with bulky ligands, so it's shifted to match a like calculated state where there is one. Every site is taken to cover 0.2 nm², to match the calculated one, to ignore its neighbours and to trap each molecule that strikes it while it's empty. Desorption follows from that by detailed balance. “At once” marks a constant over kT/h, about 10¹³ s⁻¹, where this theory fails and no spread is given. A reaction's rate is how fast an unreacted site is converted for good, if that were its only reaction. A product can fall back until its by-product leaves, or until a further step uses it up, which is assumed to take a second. Only the time that a site spends unreacted is counted, so a rate can exceed that step's. The rate includes the wait for a molecule, so it can't exceed the collisions, and methods that all reach that limit may still differ on the barrier. Tunnelling, other conformers and a weakly bound molecule's free gliding are left out, so the spread isn't the whole error. These are single steps on an ideal face, and not rates of growth.", "celsius": [150, 250, 350]}, "surfaces": {"hydroxylated Si": {"is": "Si(100)-(2×1), with one OH and one H on each dimer, and every OH on the same side of the row", "slab's_band_edges_from_the_vacuum_eV": {"r²SCAN+rVV10": {"highest_filled": -4.92, "lowest_empty": -3.38}, "HSE06-D3(BJ)": {"highest_filled": -5.22, "lowest_empty": -3.23}}}, "SiO₂": {"is": "amorphous SiO₂ with 4.1 OH per nm²", "note": "This is one patch of 1.5 nm² of one glass, whose sites differ from each other and from other patches'. It has strained small rings, and hollows about 5 Å deep.", "slab's_band_edges_from_the_vacuum_eV": {"r²SCAN+rVV10": {"highest_filled": -8.15, "lowest_empty": -1.93}, "HSE06-D3(BJ)": {"highest_filled": -9.09, "lowest_empty": -1.75}}}}, "precursor_on_the_clean_surfaces": {"hydroxylated Si": {"cell": "1.18 nm², 84 atoms before the gas, 2×2 k-points and 540 eV", "doubts": ["Some of these results are doubtful; see the notes after them."], "whole_molecule": {"held_by": "1 bond between its O and the face's Si and 1 hydrogen bond between its O and the face's H", "shortest_distances_Å": {"its O to the face's Si": 1.75, "its O to the face's H": 1.75}, "its_most_stretched_bond": "Ru–O, by 11%", "binding_energy_eV": {"r²SCAN+rVV10": -0.88, "rev-vdW-DF2": -0.69, "optB88-vdW": -0.81, "HSE06-D3(BJ)": -0.9, "spread": "0.21 eV (24%)"}, "vibrations": "calculated", "desorption": {"log10_prefactor_per_second_at_250_C": 16.1, "log10_rate_constant_per_second": {"rev-vdW-DF2": [8.9, 10.3, 11.2], "optB88-vdW": [7.4, 10.2], "HSE06-D3(BJ)": [6.4, 8.3, 9.5]}}}, "fastest_reaction_by_r²SCAN+rVV10_at_250_C": {"equation": "Si–H* + RuO₄ → Si–(RuO₄·H)*", "doubts": ["Some of these results are doubtful; see the notes after them."], "sort": "addition of the face's Si–H to its oxo ligand", "lengths_at_its_top_Å": {"Si–H, parting": 1.86, "H–O, forming": 1.52, "O–Si, forming": 1.63}, "barrier_eV": "Its top lies below the bound state that is given.", "reaction_energy_eV": {"r²SCAN+rVV10": -3.47, "rev-vdW-DF2": -2.81, "optB88-vdW": -2.96, "HSE06-D3(BJ)": -4.27, "spread": "1.46 eV (42%)"}, "vibrations": "calculated", "notes_on_the_results": {"doubts": ["The total spin changes on its way, and that crossing wasn't calculated.", "One of its bonds parts where no saddle was located, so its saddle is that of another stage."]}}, "other_reactions": [{"equation": "O–H* + RuO₄ → O–RuO₃(OH)*, with further changes of bonds", "no_result": "DFT followed it, but its top, its product or its rate was unsound, so its values are left out. As calculated it wasn't clearly faster than those that are given, though it might be."}], "notes_on_the_results": {"doubts": ["In r²SCAN+rVV10 the bound molecule closes the slab's gap, so part of an electron has probably moved between them, and the binding may depend more than usual on the cell and the functional.", "The search for poses also met a reacted state (RuO₄ → RuO₂* + O* + O*) at about -7.9 eV in r²SCAN+rVV10, below the bound molecule and every product on the surface that is given. No path to it is given, so the molecule may be held more firmly than these values and rates suggest.", "One of its paths starts from a minimum at about -3.5 eV in r²SCAN+rVV10, which lies below the bound molecule but wasn't counted as whole. A molecule that settles there is held more firmly, and may face higher barriers, than is given.", "D3's coefficients for Ru switch near these structures, by a step of about 0.11 eV for each such atom, so HSE06-D3(BJ)'s values are less sure."]}}, "SiO₂": {"cell": "1.45 nm², 101 atoms before the gas, 1×1 k-points and 540 eV", "whole_molecule": {"held_by": "no bond or hydrogen bond, going by distances", "shortest_distances_Å": {"its Ru to the face's O": 3.24}, "bader_charge_of_the_bound_molecule_e": -0.02, "binding_energy_eV": {"r²SCAN+rVV10": -0.64, "rev-vdW-DF2": -0.49, "optB88-vdW": -0.7, "HSE06-D3(BJ)": -0.7, "ωB97M-V": -0.62, "spread": "0.21 eV (33%)"}, "vibrations": "calculated", "desorption": {"log10_prefactor_per_second_at_250_C": 15.2, "log10_rate_constant_per_second": {"r²SCAN+rVV10": [8.9, 10.1, 10.9], "rev-vdW-DF2": [10.6, 11.5, 12.1], "optB88-vdW": [8.2, 9.5, 10.4], "HSE06-D3(BJ)": [8.2, 10.5], "ωB97M-V": [10.3, 11.1]}}}, "fastest_reaction_by_r²SCAN+rVV10_at_250_C": {"equation": "O–H* + RuO₄ → O–RuO₃(OH)*", "doubts": ["Some of these results are doubtful; see the notes after them."], "sort": "addition of the face's O–H to its oxo ligand", "lengths_at_its_top_Å": {"O–H, parting": 1.39, "H–O, forming": 1.07, "Ru–O, forming": 2.22}, "bader_charge_of_the_gas's_atoms_at_its_end_e": -0.1, "barrier_eV": {"r²SCAN+rVV10": 1.28, "rev-vdW-DF2": 1.2, "optB88-vdW": 1.24, "HSE06-D3(BJ)": 1.5, "ωB97M-V": 1.59, "spread": "0.39 eV (30%)"}, "reaction_energy_eV": {"r²SCAN+rVV10": 0.51, "rev-vdW-DF2": 0.62, "optB88-vdW": 0.41, "HSE06-D3(BJ)": 0.64, "ωB97M-V": 0.67, "spread": "0.26 eV (51%)"}, "vibrations": "calculated", "log10_prefactor_per_second_at_250_C": 11.0, "notes_on_the_results": {"doubts": ["By r²SCAN+rVV10 at 250 °C its product mostly falls back, so its rate rests on the assumed further step, and would be higher if that is quicker."]}}, "log10_rate_of_the_fastest_reaction_per_site_per_second": {"r²SCAN+rVV10": [-19.1, -17.8, -16.9], "rev-vdW-DF2": [-20.4, -18.8, -17.7], "optB88-vdW": [-17.9, -16.8, -16.0], "HSE06-D3(BJ)": [-20.7, -19.1, -17.9], "ωB97M-V": [-19.4, -18.2]}}}, "comparison": {"about": "These are calculated steps on ideal slabs, and no forecast of whether or where a film grows, even where the methods agree. A rule that we built on such steps called 22 of 50 published cases of selective deposition rightly (44%), where always saying “no selectivity” gets 25. What follows comes from the same states as the rates above. The precursor's uptake is how often an empty site gains it for at least a second. Where the bound molecule stays that long, every collision is assumed to count, less any that a calculated saddle before that state turns back. Otherwise it's the collisions times the chance of its likeliest reaction that leaves its central atom there. It has a range where a product can fall back or carry that atom off, or where the whole molecule, if it ignored its neighbours, would fill most sites but leaves within a second, as the further step that uses that state up takes a second or no time. Where r²SCAN+rVV10 has a by-product leave within that second, its calculated exit is the further step, and gives no range.", "log10_of_the_precursor's_uptake_on_hydroxylated Si_over_that_on_SiO₂": {"r²SCAN+rVV10": ["11.3 to 23.4", "10.0 to 22.0", "9.1 to 21.1"], "rev-vdW-DF2": ["12.2 to 24.7", "10.7 to 23.1", "9.6 to 21.9"], "optB88-vdW": ["10.1 to 22.2", "9.0 to 21.1", "8.2 to 20.3"], "HSE06-D3(BJ)": ["13.4 to 25.0", "11.6 to 23.3", "10.4 to 22.2"], "spread": [3.3, 2.6, 2.2]}, "at_250_C": "By r²SCAN+rVV10, on hydroxylated Si the precursor is taken up by reacting (Si–H* + RuO₄ → Si–(RuO₄·H)*), at about 10^4 s⁻¹. On hydroxylated Si part of that reaction's way has no calculated top, so the rate may be too high. On SiO₂ the precursor is taken up by reacting (O–H* + RuO₄ → O–RuO₃(OH)*), at under 10^-10 s⁻¹, or at about 10^-6 s⁻¹ if that product, which can fall back, is used up at once. Its calculated uptake is at least tenfold faster on hydroxylated Si by all 4 methods."}, "run_times": {"about": "Measured hours of all the calculations that this pair draws on, most of which other records share. A card is a GPU.", "programs": ["dft", "dft", "PET-MAD-S 1.6.0", "simple-dftd3 1.7"], "r²SCAN+rVV10": {"core_hours": 374.27}, "rev-vdW-DF2": {"core_hours": 13.78}, "optB88-vdW": {"core_hours": 16.63}, "HSE06-D3(BJ)": {"core_hours": 86.08, "card_hours": 0.03}, "ωB97M-V": {"core_hours": 19.37, "card_hours": 0.05}, "searches, and other runs": {"core_hours": 72.85, "card_hours": 0.09}}}